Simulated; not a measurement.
{"formula": "SrB6", "space_group": "Pm-3m", "property": "Seebeck coefficient against doping and temperature", "of": {"carriers": "holes"}, "method": {"name": "Boltzmann equation at a constant relaxation time, on HSE06's bands with spin–orbit coupling, as our own script fitted them to its levels and r²SCAN's", "program": "The DFT code and BoltzTraP2 26.3.1", "known_error": "In our tests on five undoped semimetals at 300 K, it had the wrong sign in two, and missed the measured coefficients by 8 to 79 μV/K, while it gave another, Fe₂VAl, a false gap of about 1 eV. In later tests with the DFT code on ScAs and WSi₂, whose bands overlap by over 1 eV, it had the right signs, and missed their small coefficients by up to 7 μV/K. In our tests on 16 doped crystals with gaps under 1 eV in r²SCAN, it missed 66 measured coefficients by 20 μV/K in the median, and nine in ten by under 70."}, "notes": ["BoltzTraP2 interpolated the bands from 110 k-points that symmetry leaves distinct, and misses further points near the edges by about 1 meV.", "The undoped values hang on the gap, and the coefficient above all on the assumption that electrons and holes have the same relaxation time. At 300 K they hold only for a perfect crystal, since a real one's defects can outnumber so few carriers.", "Each mass is that of one parabolic band with as many holes and the same conductivity or Seebeck coefficient. Those are of the holes alone, and count the undoped crystal's own among them.", "While one sign of carrier conducts, the coefficient depends on how the relaxation time changes with energy, and not on its length. The second set of values has scattering in proportion to the density of states, which in doped crystals missed measurements by more, nearly always falling short, and sometimes had the wrong sign.", "The highest power factor is sought among the dopings of 10¹⁷ to 10²¹ per cm³ that give the coefficient the carriers' own sign, and leave the Fermi level within 0.5 eV of the gap.", "Doping only moves the Fermi level in the static crystal's bands, which is crude at 10²¹ per cm³. Phonon drag and polarons are left out, and whether the crystal can be so doped or so heated isn't calculated."], "caution": "Some of these results are doubtful; see the notes after them.", "structure": {"cell": {"a": 4.189}, "sites": [["Sr", "1a", 0, 0, 0], ["B", "6f", 0.2035, 0.5, 0.5]], "relaxed_in": "r²SCAN", "starting_structure": "a measured one from the Crystallography Open Database"}, "values": {"net_doping_per_cm3": [1e+18, 1e+19, 1e+20, 1e+21], "seebeck_coefficient_microvolt_per_K": {"300 K": [484, 290, 120, 38], "600 K": [234, 376, 199, 72], "900 K": [12, 224, 251, 103]}, "seebeck_coefficient_with_scattering_by_density_of_states_microvolt_per_K": {"300 K": [429, 237, 78, 0], "600 K": [5, 303, 139, 20], "900 K": [-160, 24, 176, 48]}, "conductivity_over_relaxation_time_1e18_per_ohm_m_s": {"300 K": [0.095, 0.94, 9.1, 70], "600 K": [0.18, 0.89, 8.5, 67], "900 K": [1.1, 1.3, 7.9, 64]}, "undoped_seebeck_coefficient_microvolt_per_K": {"300 K": -33, "600 K": -18, "900 K": -18}, "undoped_seebeck_coefficient_with_scattering_by_density_of_states_microvolt_per_K": {"300 K": -326, "600 K": -212, "900 K": -177}, "undoped_conductivity_over_relaxation_time_1e18_per_ohm_m_s": {"300 K": 0.0011, "600 K": 0.16, "900 K": 1.1}, "undoped_carriers_of_each_sign_per_cm3": {"300 K": 5100000000000000.0, "600 K": 8.3e+17, "900 K": 6e+18}, "fermi_level_below_the_valence_band_top_eV": {"300 K": [-0.08, -0.02, 0.07, 0.31], "600 K": [-0.2, -0.1, 0.04, 0.29], "900 K": [-0.24, -0.18, -0.01, 0.27]}, "conductivity_mass_in_electron_masses": {"300 K": [0.3, 0.3, 0.31, 0.4], "600 K": [0.32, 0.32, 0.33, 0.42], "900 K": [0.35, 0.35, 0.36, 0.44]}, "seebeck_mass_in_electron_masses": {"300 K": [0.93, 0.94, 0.97, 1.3], "600 K": [1.0, 1.0, 1.0, 1.2], "900 K": [1.1, 1.1, 1.1, 1.2]}, "highest_power_factor_over_relaxation_time_1e10_W_per_m_K2_s": {"300 K": 13, "600 K": 39, "900 K": 71}, "doping_at_that_power_factor_per_cm3": {"300 K": 9e+19, "600 K": 4e+20, "900 K": 6e+20}, "seebeck_coefficient_at_that_power_factor_microvolt_per_K": {"300 K": 129, "600 K": 118, "900 K": 132}, "gap_of_these_bands_eV": 0.41}, "ground_state": {"method": "r²SCAN", "program": "dft", "energy_above_hull_meV_per_atom": 0, "magnetic_order": "none"}, "notes_on_the_results": {"notes": ["The bands are r²SCAN's, corrected by a fit to HSE06's own levels at 58 k-points. Near the edges the fit misses a point that is left out of it by about 1 meV, on average.", "The bands have a gap of 0.41 eV, against a gap of 0.02 eV in r²SCAN with spin–orbit coupling.", "Within 0.3 eV of their top, the valence bands have maxima at X (3 valleys). Valleys with a barrier of under 15 meV between them count as one.", "If the real crystal has a gap, even HSE06 may leave it too narrow or closed, since the structure was relaxed without one, which can move the bonds that set it.", "The undoped crystal's own electrons and holes change the coefficient by 10 μV/K or more up to 10¹⁸ per cm³ at 600 K and up to 10¹⁹ at 900 K, and the second set's often at heavier doping and lower temperature too. Those values hang on the gap, and on giving electrons and holes the same relaxation time.", "The remaining notes are on the crystal's structure and ground state.", "The ground state's bands, in r²SCAN, touch or overlap only slightly, and that functional can close a real gap."]}, "run_times": {"this_property": ["r²SCAN+SOC single point with band energies, 5 runs (7 atoms, 256 k-points): from 7 s (bands at 10 k-points) to 11 s (bands at 39 k-points) on 4 vCPUs (AMD EPYC), summing to 45 s.", "Gaussian-process model of a hybrid's correction to the bands, 3 runs: 1 to 2 s each on 4 vCPUs (AMD EPYC), summing to 5 s.", "HSE06+SOC single point with band energies, 2 runs (7 atoms, 5×5×5 k-mesh, light settings): 21 s (bands at 20 k-points) and 42 s (bands at 28 k-points) on 16 vCPUs (AMD EPYC).", "BoltzTraP2, band interpolation and Boltzmann transport (7 atoms, 4 bands, 110 irreducible k-points): 10 s on 4 vCPUs (AMD EPYC).", "BoltzTraP2, band interpolation and search for valleys (7 atoms, 4 bands, 110 irreducible k-points): 13 s on 4 vCPUs (AMD EPYC).", "Together these used 22 vCPU-minutes."]}}